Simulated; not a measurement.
{"material": "amorphous SiO₂/largely crystalline HfO₂ with an oxide layer of 50% Ce and 50% Sn", "family": "dipole layers between amorphous silica and largely crystalline hafnia", "design": {"dopant": "Sn", "codopant": "Ce", "share": 50}, "added_cations_1e14_per_cm2": {"Ce": 3.63, "Sn": 3.63}, "method": "Learned potentials made this structure. NEP89 quenched the two films, and PET-MAD relaxed them, and then, with every mass set to 25 u, melted the middle of the stack at 5000 K, held it at 3200 K for 4.5 ps, cooled it to 1400 K in 9 ps and then to 100 K, and relaxed it. r²SCAN at 500 eV (PAW, Γ point, dipole correction) then relaxed it for up to 12 steps, towards 0.12 eV/Å. Atoms tagged 0 stayed where the potentials put them, and those tagged 2 moved as one body. The undoped stacks' and crystalline oxides' values were calculated beforehand in the DFT code, with the same PAW files. A threshold shift is the vacuum step of a blank, which is the same stack with a layer of HfO₂, less this stack's.", "check_against_measurements": "This method missed its check: for six elements, differences between mean shifts were 0.32 V off, where 0.25 was allowed and predicting no change gives 0.44. That supports a large change's direction, and not its size. The other quantities are unchecked. No measured shift was compared for Ce. No measured shift was compared for Sn.", "limits": "There is no silicon channel, gate metal or fixed charge, and the layer was put at the interface by hand. The potentials have no explicit long-range electrostatics. PET-MAD's energies favour large dipoles more than r²SCAN's do, so it probably exaggerates differences between layers. The slab's free faces can set its gap. The melt's height is fixed by an assumed volume for each oxide, which the added thickness mostly repeats.", "note": "This is one small glass. Its step scatters from glass to glass by 0.6 to 1.2 V, depending on the layer, so only the mean of many is a prediction. A state's shares are as the DFT code divides it among the atoms, and another division would give other shares.", "zero_of_the_shifts": "The blank only adds HfO₂ to HfO₂, which should shift nothing, yet its vacuum step lies 0.26 ± 0.05 V from that of the stack with no layer, for an unknown cause. So the zero of these shifts is unsure by about that much, and those from the blank were mostly more negative than the measured ones.", "threshold_shift_of_all_cells_V": {"mean": -0.331, "standard_error": 0.055, "cells": 119, "mean_from_the_stack_with_no_layer": -0.073}, "r2SCAN": {"vacuum_step_hafnia_less_silica_eV": 0.185, "slab_gap_eV": 0.653, "highest_filled_state_shares": {"Si": 0.0, "O": 0.95, "Hf": 0.05, "Sn": 0.0, "Ce": 0.0}, "lowest_empty_state_shares": {"Si": 0.0, "O": 0.04, "Hf": 0.0, "Sn": 0.0, "Ce": 0.96}, "threshold_shift_V": -0.581, "largest_force_left_eV_per_angstrom": 0.057, "dopants": {"Ce": {"effective_coordination_number": 5.83, "oxygen_bond_angstrom": 2.275, "share_of_its_oxygens_on_Si": 0.41, "share_of_its_oxygens_on_Hf": 0.64}, "Sn": {"effective_coordination_number": 5.43, "oxygen_bond_angstrom": 2.057, "share_of_its_oxygens_on_Si": 0.6, "share_of_its_oxygens_on_Hf": 0.45}}, "Si_O_Si_bridges": 38, "oxygens_on_one_Si": 21, "O_O_bonds": 0}, "structure_from_the_learned_potentials": {"cell_angstrom": [10.5, 10.5, 30.0], "elements": "Si O O Si Si Si Si O O Si Si O Si O O O O O O Si O O Si O O O O Si O Si O Si O O O O O O Si O O O Si O Si O Si Si O Si O Si Si O O Si O O O O O O O Si O Si O O O O O O O O O O Hf O O O O O O Hf Hf O Hf Hf Hf Hf O Hf O O Hf Hf Hf O O O O O O Hf Hf O O O O O O O Hf O O Hf O O O O O Hf O Hf O O O O O O O Hf O Hf O Hf Hf O O O Hf O Hf Hf Sn O O O O O O O Sn Sn Ce Ce O O Ce O O O O O Sn O Ce O", "tags": "111001111100101010001101100110101000101010111000011100101001101101110101111211211211111112111211211121221121112122111221211122121221121121112211111111111111111111111111", "positions_angstrom": [[10.449, 1.761, 16.278], [4.861, 4.652, 10.297], [1.866, 10.004, 14.19], [3.596, 3.694, 6.463], [5.059, 10.08, 8.283], [8.049, 2.912, 14.561], [1.905, 5.372, 12.661], [8.295, 0.021, 11.701], [8.803, 3.041, 13.133], [1.781, 0.075, 12.654], [6.963, 6.134, 8.05], [6.933, 4.547, 8.341], [9.702, 10.011, 11.001], [4.485, 0.013, 5.073], [9.236, 8.84, 13.851], [4.47, 0.942, 7.587], [0.319, 10.484, 12.058], [0.477, 1.61, 7.73], [4.698, 9.013, 7.135], [1.615, 8.083, 6.922], [0.331, 6.207, 17.882], [10.33, 5.843, 9.185], [4.222, 6.594, 6.416], [10.05, 3.834, 10.867], [7.304, 3.783, 10.757], [10.227, 4.294, 7.072], [6.672, 10.283, 8.45], [10.469, 6.269, 16.288], [5.048, 0.432, 12.167], [5.058, 1.201, 6.07], [6.94, 1.699, 14.522], [3.952, 9.093, 5.672], [9.95, 0.124, 9.541], [4.401, 7.62, 5.135], [2.312, 8.982, 5.713], [0.42, 6.954, 6.85], [8.898, 5.585, 12.502], [8.428, 6.353, 7.348], [4.362, 3.289, 9.522], [5.656, 6.439, 7.158], [2.143, 1.602, 12.634], [4.059, 3.789, 8.011], [4.347, 9.75, 11.264], [3.491, 2.529, 10.632], [7.1, 3.202, 9.212], [4.502, 2.638, 5.619], [7.608, 0.792, 7.551], [0.862, 3.185, 7.547], [8.03, 2.126, 8.422], [6.453, 7.323, 11.116], [1.99, 10.424, 18.244], [0.645, 4.707, 10.043], [9.959, 5.845, 7.589], [2.048, 3.235, 6.447], [9.907, 8.41, 10.85], [10.395, 0.1, 7.984], [6.793, 6.935, 9.55], [1.39, 3.783, 8.974], [3.802, 5.15, 5.815], [4.266, 9.938, 9.665], [2.846, 9.538, 11.887], [8.996, 0.065, 7.122], [0.651, 4.346, 13.121], [5.987, 4.477, 11.444], [0.916, 9.347, 7.723], [9.705, 4.179, 12.423], [5.716, 2.39, 9.354], [5.254, 8.398, 11.382], [6.688, 1.162, 6.235], [1.787, 5.299, 11.024], [2.917, 7.122, 7.331], [7.334, 4.31, 15.01], [4.04, 2.521, 20.681], [1.672, 3.342, 20.112], [9.045, 9.92, 20.386], [6.828, 0.251, 24.927], [9.233, 8.825, 15.882], [0.948, 0.836, 20.388], [8.758, 6.027, 23.287], [8.846, 6.602, 16.206], [3.775, 1.836, 17.609], [10.022, 3.987, 22.546], [6.74, 8.318, 20.929], [7.768, 2.654, 19.024], [7.366, 5.122, 16.893], [6.832, 2.865, 17.192], [2.746, 1.616, 19.37], [6.154, 5.716, 20.092], [0.252, 2.371, 21.605], [5.356, 5.828, 23.797], [9.268, 7.449, 21.218], [5.745, 2.255, 21.82], [6.027, 9.25, 18.349], [3.669, 9.419, 23.755], [4.814, 5.672, 14.359], [10.433, 5.882, 22.086], [7.695, 7.606, 22.581], [0.726, 8.581, 19.937], [6.385, 1.454, 19.987], [9.195, 2.483, 15.633], [6.741, 4.829, 24.771], [9.472, 8.77, 17.931], [0.461, 7.528, 23.051], [5.588, 9.87, 23.737], [7.036, 10.027, 19.893], [3.391, 7.816, 21.286], [7.502, 2.694, 22.837], [6.329, 6.052, 22.069], [6.784, 3.891, 20.468], [4.063, 5.294, 19.984], [2.08, 2.49, 22.672], [2.262, 4.275, 17.621], [2.833, 0.562, 22.5], [6.154, 7.898, 23.907], [7.716, 6.453, 18.92], [9.563, 7.211, 19.225], [4.811, 7.746, 14.377], [6.474, 0.283, 22.12], [4.714, 4.114, 22.774], [0.29, 2.087, 17.855], [3.602, 6.559, 24.299], [3.15, 4.218, 21.503], [0.414, 4.86, 15.692], [10.264, 0.019, 18.807], [8.637, 9.285, 23.198], [9.981, 0.819, 22.642], [10.437, 5.503, 20.116], [8.993, 2.414, 24.876], [2.965, 4.154, 13.59], [1.929, 5.653, 22.264], [4.549, 1.305, 23.323], [0.307, 4.129, 18.668], [9.556, 2.875, 20.029], [8.271, 0.943, 23.758], [4.484, 4.035, 15.893], [10.27, 9.283, 21.946], [8.395, 4.07, 23.972], [8.387, 0.789, 18.494], [3.44, 0.07, 20.603], [5.831, 6.385, 16.158], [2.552, 7.686, 23.055], [1.547, 9.617, 22.803], [4.028, 5.408, 17.633], [5.419, 8.565, 16.57], [9.582, 7.403, 12.491], [10.277, 0.133, 16.317], [1.347, 2.176, 15.525], [3.128, 5.981, 15.617], [5.827, 4.878, 18.21], [3.308, 8.817, 16.27], [3.99, 1.826, 14.616], [3.324, 6.312, 12.936], [5.444, 2.099, 16.031], [3.933, 2.335, 12.632], [7.101, 9.923, 13.318], [2.93, 8.615, 19.47], [8.88, 4.201, 17.934], [6.113, 5.989, 12.031], [2.857, 0.387, 16.137], [0.532, 7.664, 15.67], [0.987, 6.833, 13.028], [4.148, 7.319, 18.098], [7.263, 9.047, 15.578], [5.442, 3.715, 12.783], [2.254, 3.998, 15.523], [5.118, 0.064, 16.064], [2.581, 7.902, 14.342], [7.594, 7.983, 12.052]]}, "structure_after_r2SCAN": {"cell_angstrom": [10.5, 10.5, 30.0], "elements": "Si O O Si Si Si Si O O Si Si O Si O O O O O O Si O O Si O O O O Si O Si O Si O O O O O O Si O O O Si O Si O Si Si O Si O Si Si O O Si O O O O O O O Si O Si O O O O O O O O O O Hf O O O O O O Hf Hf O Hf Hf Hf Hf O Hf O O Hf Hf Hf O O O O O O Hf Hf O O O O O O O Hf O O Hf O O O O O Hf O Hf O O O O O O O Hf O Hf O Hf Hf O O O Hf O Hf Hf Sn O O O O O O O Sn Sn Ce Ce O O Ce O O O O O Sn O Ce O", "tags": "111001111100101010001101100110101000101010111000011100101001101101110101111211211211111112111211211121221121112122111221211122121221121121112211111111111111111111111111", "positions_angstrom": [[10.586, 1.542, 16.1], [4.878, 4.625, 10.301], [1.936, 9.8, 14.123], [3.596, 3.694, 6.463], [5.059, 10.08, 8.283], [8.169, 2.701, 14.401], [1.974, 5.252, 12.573], [8.331, -0.115, 11.714], [8.892, 2.878, 12.969], [1.838, -0.105, 12.601], [6.963, 6.134, 8.05], [6.933, 4.547, 8.341], [9.72, 9.898, 10.965], [4.485, 0.013, 5.073], [9.362, 8.724, 13.76], [4.47, 0.942, 7.587], [0.379, 10.296, 12.003], [0.477, 1.61, 7.73], [4.698, 9.013, 7.135], [1.615, 8.083, 6.922], [0.525, 5.989, 17.728], [10.341, 5.87, 9.174], [4.222, 6.594, 6.416], [10.04, 3.832, 10.766], [7.331, 3.75, 10.74], [10.227, 4.294, 7.072], [6.672, 10.283, 8.45], [10.653, 6.055, 16.142], [5.075, 0.359, 12.13], [5.058, 1.201, 6.07], [7.058, 1.49, 14.35], [3.952, 9.093, 5.672], [9.939, 0.088, 9.536], [4.401, 7.62, 5.135], [2.312, 8.982, 5.713], [0.42, 6.954, 6.85], [8.952, 5.49, 12.513], [8.428, 6.353, 7.348], [4.366, 3.28, 9.51], [5.656, 6.439, 7.158], [2.202, 1.417, 12.56], [4.059, 3.789, 8.011], [4.394, 9.668, 11.242], [3.49, 2.503, 10.6], [7.102, 3.197, 9.198], [4.502, 2.638, 5.619], [7.608, 0.792, 7.551], [0.862, 3.185, 7.547], [8.03, 2.126, 8.422], [6.51, 7.254, 11.121], [2.151, 10.231, 18.063], [0.652, 4.724, 10.006], [9.959, 5.845, 7.589], [2.048, 3.235, 6.447], [9.902, 8.297, 10.756], [10.395, 0.1, 7.984], [6.816, 6.908, 9.55], [1.39, 3.783, 8.974], [3.802, 5.15, 5.815], [4.279, 9.872, 9.654], [2.908, 9.369, 11.838], [8.996, 0.065, 7.122], [0.716, 4.224, 12.986], [6.016, 4.419, 11.428], [0.916, 9.347, 7.723], [9.75, 4.085, 12.341], [5.72, 2.384, 9.341], [5.352, 8.362, 11.389], [6.688, 1.162, 6.235], [1.836, 5.283, 10.942], [2.917, 7.122, 7.331], [7.48, 4.101, 14.857], [4.232, 2.263, 20.516], [1.854, 3.101, 19.942], [9.249, 9.706, 20.226], [7.041, 0.008, 24.739], [9.399, 8.615, 15.772], [1.168, 0.599, 20.212], [8.971, 5.785, 23.099], [9.032, 6.385, 16.047], [4.006, 1.588, 17.459], [10.235, 3.744, 22.358], [6.964, 8.066, 20.712], [7.943, 2.438, 18.852], [7.561, 4.919, 16.732], [7.015, 2.601, 17.013], [2.945, 1.398, 19.211], [6.328, 5.51, 19.913], [0.447, 2.13, 21.429], [5.569, 5.585, 23.609], [9.484, 7.216, 21.043], [5.954, 2.036, 21.651], [6.185, 9.103, 18.172], [3.882, 9.176, 23.567], [4.989, 5.498, 14.263], [10.641, 5.639, 21.91], [7.908, 7.363, 22.393], [0.934, 8.332, 19.767], [6.58, 1.247, 19.824], [9.333, 2.24, 15.435], [6.954, 4.586, 24.583], [9.651, 8.555, 17.799], [0.674, 7.286, 22.863], [5.801, 9.627, 23.549], [7.232, 9.82, 19.739], [3.606, 7.569, 21.084], [7.715, 2.451, 22.649], [6.53, 5.821, 21.879], [6.987, 3.695, 20.285], [4.238, 5.01, 19.782], [2.293, 2.248, 22.484], [2.442, 3.995, 17.485], [3.046, 0.32, 22.311], [6.367, 7.655, 23.719], [7.898, 6.225, 18.716], [9.732, 6.968, 19.064], [4.968, 7.612, 14.262], [6.687, 0.04, 21.932], [4.927, 3.872, 22.586], [0.43, 1.865, 17.672], [3.815, 6.316, 24.111], [3.334, 3.95, 21.357], [0.616, 4.655, 15.546], [10.428, -0.176, 18.649], [8.85, 9.042, 23.01], [10.194, 0.576, 22.454], [10.592, 5.253, 19.943], [9.206, 2.172, 24.688], [3.012, 3.974, 13.469], [2.142, 5.411, 22.076], [4.762, 1.062, 23.135], [0.476, 3.889, 18.504], [9.739, 2.612, 19.85], [8.483, 0.7, 23.57], [4.664, 3.839, 15.771], [10.483, 9.044, 21.78], [8.608, 3.827, 23.784], [8.55, 0.557, 18.323], [3.651, -0.186, 20.402], [6.038, 6.2, 15.976], [2.765, 7.443, 22.867], [1.76, 9.375, 22.615], [4.208, 5.152, 17.539], [5.558, 8.338, 16.444], [9.685, 7.288, 12.42], [10.422, -0.084, 16.152], [1.486, 1.964, 15.36], [3.302, 5.782, 15.522], [6.034, 4.64, 18.028], [3.453, 8.61, 16.22], [4.072, 1.696, 14.532], [3.421, 6.137, 12.861], [5.57, 1.874, 15.918], [3.963, 2.229, 12.565], [7.132, 9.752, 13.32], [3.09, 8.406, 19.286], [9.06, 3.977, 17.751], [6.157, 5.92, 12.033], [2.983, 0.182, 15.996], [0.7, 7.474, 15.559], [1.075, 6.717, 12.962], [4.396, 7.073, 17.984], [7.419, 8.848, 15.45], [5.488, 3.641, 12.757], [2.439, 3.768, 15.412], [5.273, -0.173, 15.786], [2.728, 7.704, 14.274], [7.67, 7.862, 12.055]]}, "run_times": ["melt and quench of 2 cells with the learned potential PET-MAD, 64 runs (168 atoms): 2,200 to 5,643 s each on 4 vCPUs (AMD EPYC, Intel Xeon).", "r²SCAN relaxation, 127 runs (168 atoms): 482 to 7,716 s each on 16 vCPUs (AMD EPYC, Intel Xeon).", "HSE06 single point, 4 runs (168 atoms): 494 to 1,278 s each on 16 vCPUs (AMD EPYC, Intel Xeon)."]}